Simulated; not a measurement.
{"formula": "Ca6Au5Ge", "space_group": "Cmmm", "property": "plasma frequency and Fermi velocity", "method": {"name": "r²SCAN", "program": "The DFT code and BoltzTraP2 26.3.1", "known_error": "In our tests on 28 metals, its plasma frequencies missed the measured ones by 13% in the median and were mostly too high, most of all in the magnets Fe and FeSn, at 1.7 and 2.6 times the measured."}, "notes": ["BoltzTraP2 interpolated the bands from 11284 irreducible k-points. The sums over the Fermi surface are at 300 K, without spin–orbit coupling. The plasma frequency is Drude's, unscreened. All electrons are taken to have one mean free path λ, which isn't calculated. Correlations that make electrons heavier are left out."], "values": {"plasma_frequency_eV": 4.33, "rms_fermi_velocity_1e5_m_per_s": 6.01, "resistivity_times_mean_free_path_1e-16_ohm_m2": 17.0, "lowest_plasma_frequency_eV": 4.22, "highest_plasma_frequency_eV": 4.53, "resistivity_times_mean_free_path_along_best_axis_1e-16_ohm_m2": 15.9, "resistivity_times_mean_free_path_along_worst_axis_1e-16_ohm_m2": 17.8}, "structure": {"cell": {"a": 5.063, "b": 15.185, "c": 7.349}, "sites": [["Ca", "4k", 0, 0, 0.2509], ["Ca", "8n", 0, 0.3348, 0.2522], ["Au", "2b", 0.5, 0, 0], ["Au", "4i", 0, 0.1676, 0], ["Au", "4j", 0, 0.1666, 0.5], ["Ge", "2c", 0.5, 0, 0.5]], "relaxed_in": "r²SCAN", "starting_structure": "a calculated one from the Alexandria database"}, "ground_state": {"method": "r²SCAN", "program": "dft", "energy_above_hull_meV_per_atom": 44, "magnetic_order": "none"}, "notes_on_the_results": {"notes": ["The plasma frequency is 4.53 eV along c, 4.23 along b and 4.22 along a, with a root mean square of 4.33. On their own k-mesh, these sums have 0.47 states per eV and atom at the Fermi level.", "The resistivity times λ is 15.9 × 10⁻¹⁶ Ω m² along c, 17.6 along b and 17.8 along a, with a harmonic mean of 17.0.", "The remaining notes are on the crystal's structure and ground state.", "The crystal's relaxation began in space group P2/m with 12 atoms in the primitive cell, and ended within 0.03 Å of the higher symmetry of space group Cmmm."]}, "run_times": {"this_property": ["r²SCAN single point with band energies, 25 runs (12 atoms, 162 k-points): from 15 s (bands at 84 k-points) to 65 s (bands at 1,026 k-points) on 16 vCPUs, summing to 17 min.", "BoltzTraP2, band interpolation and Boltzmann transport, 4 runs (12 atoms, 7 bands): from 7 s (84 irreducible k-points) to 14 s (1,526 irreducible k-points) on 4 vCPUs (AMD EPYC), summing to 40 s.", "BoltzTraP2, band interpolation and Boltzmann transport, 2 runs (12 atoms): 43 s (7 bands, 4,124 irreducible k-points) and 8.1 min (6 bands, 11,284 irreducible k-points) on 32 vCPUs (AMD EPYC).", "Together these used 9.2 vCPU-hours."]}}